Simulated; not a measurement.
{"formula": "La2MgNbO6", "space_group": "P2_1/c", "property": "dielectric response", "method": {"name": "r²SCAN finite displacements for the vibrations and the Born charges, by forces and Berry phases, and HSE06 perturbation theory for the electronic permittivity, at 0 K, in its magnetic order", "program": "dft", "known_error": "In our tests of this method on magnetic insulators in which HSE06 gave a value, most of them with a U, the electronic permittivity was typically 5% from the measured one (12 crystals, whose mean errors reached 10%), and the static one typically 7% (15, many measured at room temperature, whose mean errors reached 21%), but no tested crystal had a moment on a 4d or 5d metal."}, "notes": ["Perturbation theory here doesn't take r²SCAN with spin, so the electronic permittivity is HSE06's, on the same structure.", "The indices and the reflectance, at normal incidence, hold well below the gap and above the vibrations, and the polarisability is by Clausius and Mossotti's relation. A single permittivity is a mean over directions, and the single index and the reflectance follow from the mean electronic permittivity. The principal indices are listed lowest first, and the birefringence is their spread.", "Tensors have x along a and y in the plane of a and b, and a Born tensor is that of the atom at its site's listed position, with a row for each direction of the field. An element's sites are numbered in the structure's order.", "The listed frequencies are harmonic, at Γ and transverse, with each degenerate set given once. Stability away from Γ wasn't calculated.", "The remaining notes are on the crystal's structure and ground state.", "r²SCAN can choose the wrong magnetic order, or give one to a crystal that really has none."], "caution": "Some of these results are doubtful; see the notes after them.", "values": {"static_permittivity": 24.6, "electronic_permittivity": 4.66, "ionic_permittivity": 19.9, "refractive_index": 2.16, "principal_refractive_indices": [2.136, 2.155, 2.188], "birefringence": 0.051, "reflectance_below_the_gap": 0.135, "electronic_polarisability_Å3_per_formula_unit": 16.9, "static_permittivity_tensor": [[23.5, 0, 0.2], [0, 24.9, 0], [0.2, 0, 25.5]], "electronic_permittivity_tensor": [[4.57, 0, 0.02], [0, 4.79, 0], [0.02, 0, 4.64]], "born_charges_e": [{"site": "La", "mean": 4.43, "tensor": [[4.39, 0.3, 0.22], [0.26, 4.58, 0.37], [-0.18, 0.64, 4.33]]}, {"site": "Mg", "mean": 2.45, "tensor": [[2.41, 0.14, -0.14], [-0.05, 2.49, -0.12], [0.07, 0.12, 2.45]]}, {"site": "Nb", "mean": 4.09, "tensor": [[4.97, -0.17, -0.14], [0.18, 3.26, 1.22], [0.16, 1.34, 4.05]]}, {"site": "O1", "mean": -2.55, "tensor": [[-2.98, 0.41, -0.28], [0.63, -2.31, -0.14], [-0.5, -0.08, -2.35]]}, {"site": "O2", "mean": -2.6, "tensor": [[-2.4, -0.33, -0.25], [-0.39, -3.26, -0.93], [-0.17, -0.37, -2.13]]}, {"site": "O3", "mean": -2.56, "tensor": [[-2.69, 0.25, 0.45], [0.27, -1.87, 0.28], [0.74, -0.09, -3.1]]}], "infrared_active_frequencies_cm-1": [84, 101, 104, 145, 159, 161, 173, 174, 185, 241, 247, 268, 269, 285, 300, 303, 316, 318, 321, 333, 348, 355, 362, 384, 401, 406, 456, 501, 507, 533, 535, 545, 556], "permittivity_that_each_adds": [0.06, 0.42, 0.2, 3.72, 2.78, 3.05, 0.07, 0.27, 0.06, 1.54, 0.66, 0.14, 0.33, 0.18, 0.08, 0.01, 0.08, 2.19, 1.23, 0.25, 0.15, 0.6, 0.56, 0.13, 0.05, 0.15, 0.13, 0.0, 0.26, 0.02, 0.3, 0.23, 0.04], "other_optical_frequencies_cm-1": [100, 102, 127, 129, 138, 152, 181, 195, 206, 264, 287, 308, 312, 326, 396, 398, 409, 441, 447, 449, 476, 601, 647, 687], "highest_polar_longitudinal_frequency_cm-1": 677}, "structure": {"cell": {"a": 5.682, "b": 5.663, "c": 9.807, "beta": 125.52}, "sites": [["La", "4e", 0.2433, 0.0525, 0.7513], ["Mg", "2a", 0, 0, 0], ["Nb", "2d", 0.5, 0, 0.5], ["O", "4e", 0.1639, 0.1981, 0.4587], ["O", "4e", 0.2418, 0.7093, 0.4478], ["O", "4e", 0.3405, 0.0119, 0.2517]], "relaxed_in": "r²SCAN", "starting_structure": "a calculated one from the Materials Project"}, "ground_state": {"method": "r²SCAN", "program": "dft", "energy_above_hull_meV_per_atom": 32, "magnetic_order": "ferromagnetic", "kind_of_order_is_decided_in_this_method": false}, "notes_on_the_results": {"notes": ["Of the 19.9 that the ions add to the mean permittivity, 3.72 comes from the vibration at 145 cm⁻¹ (kinetic energy 37% O, 35% La and 26% Nb), 3.05 from that at 161 cm⁻¹ (38% La, 33% O and 25% Nb) and 2.78 from that at 159 cm⁻¹ (38% La, 37% Nb and 22% O). The lowest vibration that adds 0.1 or more is at 101 cm⁻¹ (72% La and 20% Nb), and adds 0.42. The polar vibrations' mean frequency, weighted by what each adds and taken over inverse squares, is 186 cm⁻¹.", "The lowest optical vibration's kinetic energy is 89% La, and the highest one's 100% O.", "Where the gap without exact exchange is narrow or closed, as it is here, HSE06's electronic permittivity can be far off.", "The structure's symmetry forbids piezoelectricity.", "For comparison, the crystal was relaxed again and calculated wholly in PBEsol, with a U of 3.5 eV on Nb. Its volume there is 1.0% smaller. Its gap on the k-mesh is then 1.43 eV. That gives a mean electronic permittivity of 5.25 and a static one of 24.3, with the lowest vibration at 85 cm⁻¹. That relaxation, and any run in PBEsol with phonons or Berry phases, count in this record's times, but not in its values.", "The remaining notes are on the crystal's structure and ground state.", "The magnetic order is undecided, since the lowest states are too close to rank with confidence.", "The gap depends on the order: in r²SCAN and on the same k-points, another state, with opposed spins and no net moment, has a gap that is 0.09 eV wider.", "Without a U, the gap in r²SCAN of a compound with moments on an open d shell can be several times too narrow."]}, "run_times": {"this_property": ["r²SCAN finite-difference Γ-point phonons with their ground state (20 atoms, 150 k-points, spin-polarised): 10 min on 16 vCPUs (AMD EPYC).", "r²SCAN single point with Berry-phase polarisation, 31 runs (20 atoms, 245 k-points, spin-polarised): 13 s to 2.7 min each on 16 vCPUs, summing to 53 min.", "HSE06 single point (20 atoms, 36 k-points, spin-polarised): 30 s on 16 vCPUs (AMD EPYC).", "HSE06 DFPT permittivity and Born charges with their ground state (20 atoms, 36 k-points, further k-points of its own for the field's response, spin-polarised): 5.0 min on 32 vCPUs (Intel Xeon).", "PBEsol+U single point, 4 runs (20 atoms, spin-polarised): from 10 s (24 k-points, light settings) to 17 s (36 k-points) on 4 vCPUs (AMD EPYC), summing to 51 s.", "PBEsol+U single point (20 atoms, 150 k-points, spin-polarised): 16 s on 16 vCPUs (AMD EPYC).", "PBEsol+U search for the lowest filling of the orbitals, 2 runs (20 atoms, 12 k-points, spin-polarised, light settings): 10 s to 3.1 min each on 4 vCPUs (AMD EPYC).", "PBEsol+U relaxation (20 atoms, 36 k-points, spin-polarised, 7 steps): 15 s on 16 vCPUs (AMD EPYC).", "PBEsol+U single point with band energies, 3 runs (20 atoms, 150 k-points, spin-polarised): from 14 s (bands at 17 k-points) to 27 s (bands at 93 k-points) on 16 vCPUs (AMD EPYC), summing to 58 s.", "PBEsol+U DFPT Γ-point phonons, permittivity and Born charges with their ground state (20 atoms, 96 k-points, further k-points of its own for the field's response, spin-polarised): 1.8 min on 16 vCPUs (AMD EPYC).", "Together these used 21 vCPU-hours."]}}